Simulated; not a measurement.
{"reaction": "TaCl → Ta + Cl", "what": "Loss of Cl from tantalum monochloride as a radical, in the gas", "about": "Each species is calculated as one uncharged molecule in vacuum, in its lowest form found, whatever its form in a real solid, liquid or vapour. Molecules are chosen to fill series, and some have never been made.", "series": ["Loss of Cl from MCl as a radical, in the gas", "Loss of X from TaX as a radical, in the gas", "Loss of Cl from TaClₙ as a radical, in the gas"], "method": {"program": "Our DFT code, in Gaussian basis sets, with all electrons and scalar relativity (X2C).", "structures": "Shapes, conformers and spins were searched with the learned potential OrbMol-v2. The lowest few of each spin were then relaxed in PBE0-D3(BJ), which also gave the harmonic vibrations. That used x2c-TZVPPall on C and H, and the energies' basis on other atoms.", "energies": "Single points on those structures, each with a search for lower electronic states, in x2c-TZVPPall (quadruple zeta from K on) with added diffuse functions, and with no counterpoise correction. Open shells are unrestricted, and so is a singlet where that lowers it. Each species has the spin that is lowest in ωB97M-V, which is the main method. ωB97M(2) is a double hybrid. Its second-order term can fail badly for a partly filled d shell, above all in the first row.", "CCSD(T)": "On restricted Hartree–Fock orbitals, in x2c-TZVPPall, plus MP2's change on going to x2c-QZVPPall with added diffuse functions. Hf to Hg instead have cc-pwCVTZ-PP and cc-pwCVQZ-PP, with core potentials. The valence is correlated, with any shells just under it, and the rest is frozen. It isn't extrapolated to a complete basis. Where CCSD(T)'s reference wasn't Hartree–Fock's lowest determinant, both runs of MP2 kept that reference, by maximum overlap. ", "ωB97M-V in PySCF": "A repeat in a second code, PySCF, on the same structures, in def2-TZVPPD, which has core potentials beyond Kr and otherwise no relativity.", "thermal_terms": "An ideal gas at 1 bar, of rigid rotors with PBE0-D3(BJ)'s unscaled harmonic vibrations. The entropy of modes under about 100 cm⁻¹ is damped by Grimme's formula. Only one conformer counts, so entropies and free energies of floppy molecules are rough. All the methods share these terms, and the spin–orbit shift.", "charges_and_bond_orders": "Intrinsic charges and spin populations come from our DFT code's own form of intrinsic atomic orbitals, and bond orders are Wiberg–Mayer indices in similar orbitals.", "spin_orbit_coupling": "Only degenerate radicals' first-order lowering is counted, from their PBE0 orbitals, or for a free atom from our DFT code's built-in PBE atom."}, "check_against_measurements": "On 30 measured transition metals' bond enthalpies (nearly all to F, Cl or methyl, and none of them to Zr or Hf), ωB97M-V is off by a mean of 18 kJ/mol (4.8%), and passes the marks that were set beforehand. Its changes between like molecules are 23% off, and 47 of the 49 clear ones have the right sign. The other methods' mean errors are PBE0-D3(BJ) 3.7%, r²SCAN-D4 6.2%, ωB97M(2) 5.3%, CCSD(T) 3.8% on 25. CCSD(T)'s leaves out 1 case with a free Cu atom or opposed spins, withheld by a rule made after this check showed that such values can be far off.", "check_of_the_search": "Of 139 random reactions that were searched again, with 2.5 times the effort and other random starts, 0 of 263 species and 2 of 32 saddles came out over 4 kJ/mol lower. The largest fall in a barrier was 41 kJ/mol (13%). The reaction enthalpies moved by a mean of 0.1 kJ/mol (0.04%). That leaves out 1 whose repeat hadn't ended.", "doubts": ["TaCl has a degenerate ground state, whose spin–orbit lowering (about 33 kJ/mol to first order) is treated only roughly, and may be missed in part or wholly. Every method shares that error.", "Ta has a degenerate ground state, whose spin–orbit lowering (about 47 kJ/mol to first order) is treated only roughly, and may be missed in part or wholly. Every method shares that error.", "Some of these results are doubtful; see the notes after them."], "products_less_reactants": {"enthalpy_at_298_K_kJ_per_mol": {"ωB97M-V": 403.1, "PBE0-D3(BJ)": 412.9, "r²SCAN-D4": 439.6, "ωB97M(2)": 406.9, "CCSD(T)": 401.1, "ωB97M-V in PySCF": 395.4}, "agreement": "The 6 values agree on its sign. They span 44 kJ/mol, or 11% of ωB97M-V's.", "its_parts_kJ_per_mol": {"ωB97M-V electronic energy": 420.4, "spin–orbit shift": -17.9, "PBE0-D3(BJ) zero-point energy": -2.4, "heating to 298 K": 3.0}, "PBE0-D3(BJ)_entropy_at_298_K_J_per_mol_K": 94, "ωB97M-V_Gibbs_energy_at_1_bar_kJ_per_mol": {"298 K": 375, "500 K": 356, "700 K": 336}, "D3(BJ)_dispersion's_part_of_PBE0's_value_kJ_per_mol": 3.7}, "the_broken_bond_in_PBE0-D3(BJ)": {"ligand": "Cl", "distances_Å": {"Ta–Cl": 2.248}, "bond_order": 1.18, "relaxed_force_constant_N_per_m": 271, "ligand's_intrinsic_charge_e": -0.32, "ligand's_Bader_charge_e": -0.6, "electronic_energy_to_part_the_unrelaxed_fragments_kJ_per_mol": 428, "their_relaxation_afterwards_kJ_per_mol": {"the rest": 0, "the ligand": 0}}, "ceilings_on_the_rate": {"method": "A rough ceiling, as no path was searched: the equilibrium constant, times the rate at which the two products would rejoin if every collision of hard spheres 5 Å across did so, and at most kT/h. A barrier to rejoining, a change of spin or the need to line up makes the real rate lower, perhaps by powers of ten. It's the forward rate alone, in the high-pressure limit, so a small molecule at a reactor's pressure can be far slower, and a surface far faster. The rates aren't checked against measurements, and an error of 10 kJ/mol changes one 8-fold at 300 °C. The methods share their entropies, whose error can be tenfold too, and isn't in the spread.", "200 °C": {"log10_of_the_rate_per_s": {"ωB97M-V": -29.7, "PBE0-D3(BJ)": -30.8, "r²SCAN-D4": -33.8, "ωB97M(2)": -30.1, "CCSD(T)": -29.5}, "spread_across_methods_in_powers_of_ten": 4.2, "in_ωB97M-V": {"set_by": "the products' parting", "ΔH_kJ_per_mol": 404, "log10_of_the_prefactor_of_exp(−ΔH/RT)_per_s": 14.9}}, "300 °C": {"log10_of_the_rate_per_s": {"ωB97M-V": -22.0, "PBE0-D3(BJ)": -22.9, "r²SCAN-D4": -25.3, "ωB97M(2)": -22.3, "CCSD(T)": -21.8}, "spread_across_methods_in_powers_of_ten": 3.5, "in_ωB97M-V": {"set_by": "the products' parting", "ΔH_kJ_per_mol": 405, "log10_of_the_prefactor_of_exp(−ΔH/RT)_per_s": 15.0}}, "400 °C": {"log10_of_the_rate_per_s": {"ωB97M-V": -16.5, "PBE0-D3(BJ)": -17.3, "r²SCAN-D4": -19.3, "ωB97M(2)": -16.8, "CCSD(T)": -16.4}, "spread_across_methods_in_powers_of_ten": 3.0, "in_ωB97M-V": {"set_by": "the products' parting", "ΔH_kJ_per_mol": 406, "log10_of_the_prefactor_of_exp(−ΔH/RT)_per_s": 15.0}}}, "species": [{"species": "TaCl", "name": "tantalum monochloride", "formula": "ClTa", "spin": "triplet", "⟨S²⟩_in_ωB97M-V": 2.062, "spins_tried": ["singlet", "triplet", "quintet"], "electronic_energies_of_other_low_spins_over_this_one_kJ_per_mol": {"quintet": {"ωB97M-V": 23.8, "PBE0-D3(BJ)": -11.1, "r²SCAN-D4": -3.4, "ωB97M(2)": 10.8}, "broken-symmetry singlet (a mixture of spins, with ⟨S²⟩ = 1.12 in ωB97M-V)": {"ωB97M-V": 32.2, "PBE0-D3(BJ)": 24.2, "r²SCAN-D4": 18.7, "ωB97M(2)": 31.2}}, "starts_relaxed": {"by the learned potential": 30, "by DFT, until clearly higher": 3}, "in_PBE0-D3(BJ)": {"bonds_to_the_centre": [{"ligand": "Cl", "count": 1, "distances_Å": {"Ta–Cl": 2.248}, "bond_order": 1.18, "relaxed_force_constant_N_per_m": 271, "ligand's_intrinsic_charge_e": -0.32}], "centre's_charge_e": {"intrinsic": 0.32, "Bader": 0.6}, "centre's_intrinsic_spin_population": 1.95, "dipole_moment_D": 2.13, "highest_filled_level_eV": -5.5, "orbital_gap_eV": 2.94, "zero_point_energy_kJ_per_mol": 2.4, "entropy_at_298_K_J_per_mol_K": 257, "strongest_harmonic_infrared_bands_[cm⁻¹,km/mol]": [[394, 34]], "atoms_Å": "Ta 0.000 0.000 0.000; Cl -2.197 0.073 -0.472"}}, {"species": "Ta", "name": "tantalum atom", "formula": "Ta", "spin": "quartet", "⟨S²⟩_in_ωB97M-V": 3.756, "spins_tried": ["doublet", "quartet", "sextet"], "electronic_energies_of_other_low_spins_over_this_one_kJ_per_mol": {"broken-symmetry doublet (a mixture of spins, with ⟨S²⟩ = 1.81 in ωB97M-V)": {"ωB97M-V": 62.1, "PBE0-D3(BJ)": 49.4, "r²SCAN-D4": 23.3, "ωB97M(2)": 63.2}}, "in_PBE0-D3(BJ)": {"centre's_intrinsic_spin_population": 3.0, "dipole_moment_D": 0.0, "highest_filled_level_eV": -5.21, "orbital_gap_eV": 2.86, "zero_point_energy_kJ_per_mol": 0.0, "entropy_at_298_K_J_per_mol_K": 185, "atoms_Å": "Ta 0.000 0.000 0.000"}}, {"species": "Cl", "name": "chlorine atom", "formula": "Cl", "smiles": "[Cl]", "spin": "doublet", "⟨S²⟩_in_ωB97M-V": 0.752}], "notes_on_the_results": {"doubts": ["The methods disagree on the spin of TaCl: the quintet is lower in PBE0-D3(BJ) and r²SCAN-D4. Every value is for the triplet.", "CCSD(T) is unsure for TaCl, whose T1 diagnostic is 0.057.", "Our DFT code warned of TaCl in ωB97M-V (unstable start), so that method's value is less sure.", "Our DFT code warned of TaCl in ωB97M(2) (unstable start), so that method's value is less sure.", "Our DFT code warned of TaCl in CCSD(T) (reference not lowest), so that method's value is less sure."]}, "run_times": ["search over shapes, conformers and spins, with the learned potential OrbMol-v2 (2 atoms): 12 s on 4 vCPUs (AMD EPYC).", "PBE0-D3(BJ) relaxations and vibrations, in our DFT code, 3 runs (1 to 2 atoms): 5 to 453 s each on 4 vCPUs (AMD EPYC, Intel Xeon).", "single points in four functionals, with PBE0's charges and bond orders, in our DFT code, 6 runs (1 to 2 atoms): 7 to 329 s each on 4 vCPUs (AMD EPYC, Intel Xeon).", "PBE0 single points without and with spin–orbit coupling, in our DFT code, 3 runs (1 to 2 atoms): 3 to 160 s each on 4 vCPUs (AMD EPYC).", "CCSD(T) in a triple-zeta basis, and MP2 in a quadruple-zeta one, in our DFT code, 2 runs (2 atoms): 71 to 90 s each on 8 vCPUs (AMD EPYC).", "CCSD(T) in a triple-zeta basis, and MP2 in a quadruple-zeta one, in our DFT code, 2 runs (1 atoms): 4 to 42 s each on 4 vCPUs (AMD EPYC).", "PBE0-D3(BJ) single points of the two unrelaxed fragments, in our DFT code (1 atoms): 18 s on 4 vCPUs (AMD EPYC)."]}